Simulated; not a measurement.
{"formula": "BaMn2Ge2", "space_group": "I4/mmm", "property": "phonon-limited electrical resistivity", "method": {"name": "Harmonic phonons and their coupling to each spin's electrons by linear response in PBEsol, without spin–orbit coupling, and then the Boltzmann equation with the spins held in the ground state's order, whose result our own script scales to the converged plasma energies", "program": "dft", "known_error": "It leaves out magnons and disorder of the spins, and in our tests it gave 0.24 to 0.79 times the measured resistivities of seven magnets that are ordered at 300 K, and Fe's current a polarisation of 21%, against 77% measured in a film (arXiv:2412.20531)."}, "notes": ["The mesh of phonons stands for a supercell 12 Å wide.", "The resistivity that is given without an axis is the inverse of the conductivity's mean over directions, any mean free path is a mean too, and each plasma energy a root mean square.", "Magnons and disorder of the spins are left out. They add to the resistivity and mix the two spins' currents, the more so the nearer the ordering temperature is, which isn't calculated here.", "A magnet's phonons are interpolated plainly, with no correction from the mesh for the Fermi surface, which can put λ a fifth or more off.", "These numbers are for spins that are held in order, which can itself make directions differ. If the real crystal orders only below 300 K, or not at all, then at 300 K its current isn't polarised, and any disordered moments may scatter more than the phonons do.", "It's in PBEsol since we don't run r²SCAN's linear response on magnets.", "The remaining notes are on the crystal's structure and ground state.", "r²SCAN can give a metal moments that are too large, or that the real one lacks, and can choose the wrong order.", "r²SCAN's large moments on Mn made several metals' volumes over 5% too large in our tests."], "caution": "Some of these results are doubtful; see the notes after them.", "values": {"resistivity_300K_microohm_cm": 79, "resistivity_by_axis_300K_microohm_cm": {"a": 72, "c": 97}, "current_weighted_mean_free_path_300K_nm": 5.5, "size_of_the_currents_spin_polarisation_percent": 0, "carriers_by_spin": {"each": {"plasma_energy_eV": 1.3, "states_at_fermi_level_per_eV_per_atom": 0.19, "electron_phonon_coupling_lambda": 0.23, "transport_electron_phonon_coupling": 0.23}}}, "structure": {"cell": {"a": 4.472, "c": 10.969}, "sites": [["Ba", "2a", 0, 0, 0], ["Mn", "4d", 0, 0.5, 0.25], ["Ge", "4e", 0, 0, 0.3729]], "relaxed_in": "r²SCAN", "starting_structure": "a calculated one from the Materials Project"}, "ground_state": {"method": "r²SCAN", "program": "dft", "energy_above_hull_meV_per_atom": 0, "magnetic_order": "antiferromagnetic"}, "notes_on_the_results": {"notes": ["The ground state is a semimetal, whose bands overlap by under 0.5 eV, so the values depend strongly on where the functional puts the bands' edges. Two such crystals that we compared with measurements got only about a third of their measured resistivities.", "The values aren't for the structure given, but for the one to which it relaxes again in PBEsol, where its volume is 7.9% smaller, its cell's proportions change by 5% and its atoms move by up to 0.13 Å. The moments within its atoms' spheres are 25% below the ground state's.", "The two spins conduct alike along every direction, so the current isn't polarised.", "Any mean free path isn't scaled to the converged plasma energies, and its convergence wasn't checked. With an eighth of the points on the mesh for the Fermi surface, the resistivity differs by up to 1%. For any spin that carries much of the current, the full mesh's density of states is within 3% of the converged one. The phonons' own mesh wasn't refined. At q = (0.5, 0, 0.5) in the reciprocal axes of the cell that is given, where a distortion would double the primitive cell, the phonons are merely interpolated, so an instability there could be missed."]}, "run_times": {"this_property": ["PBEsol single point, 2 runs (5 atoms, spin-polarised): 5 s (75 k-points) and 13 s (864 k-points) on 4 vCPUs (Intel Xeon).", "PBEsol relaxation (5 atoms, 400 k-points, spin-polarised, 6 steps): 19 s on 4 vCPUs (Intel Xeon).", "PBEsol DFPT electron–phonon coupling with its ground state and Boltzmann resistivity (5 atoms, 432 k-points, 16-point q-mesh, 8,192-point fine k- and q-mesh, spin-polarised): 9.9 min on 60 vCPUs (AMD EPYC).", "Together these used 9.9 vCPU-hours."]}}